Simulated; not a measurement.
{"film": "NiAl", "face": "NiAl(110)", "precursor": "Ni(iPr-amd)2", "co_reactants": ["AlH(CH3)2"], "abbreviations": {"HiPr-amd": "N,N'-diisopropylacetamidine, C8H18N2", "iPr-amd": "N,N'-diisopropylacetamidinate, C8H17N2"}, "about": "A calculated cycle of thermal atomic layer deposition (ALD), in growth on one face of the film itself, so it says nothing of nucleation on another material. Its values are calculated, and use a measurement only where they say so. The precursor and the process may never have been tried, and volatility wasn't calculated. * marks an adsorbed species, (g) a gas and (s) a solid. Formulas show which atoms are joined, and no multiple bonds.", "caveat": "In rev-vdW-DF2's tests of this slab with Cl, CO and an adatom, a finer k-mesh than the energies' moved an energy of adsorption by up to 0.02 eV (1.2%), a wider cell (where the site was the same) by 0.01 eV (1.1%), and more held layers by 0.04 eV (2.9%), where the percentages are of those energies' mean size.", "series": ["Thermal ALD on NiAl(110) with AlH(CH3)2, in which the metal's precursor changes", "Thermal ALD on NiAl(110) from Ni(iPr-amd)2, in which the co-reactant changes", "Thermal ALD from Ni(iPr-amd)2 and AlH(CH3)2, in which the film or its face changes"], "conditions": "Ni(iPr-amd)2 at 10 Pa for 2 s, then AlH(CH3)2 at 100 Pa for 10 s, each followed by 5 s in vacuum. Single AlH(CH3)2 units are in equilibrium with larger molecules, which are taken to land as such units with no barrier.", "method": {"slab": "The slab was cut from the crystal at rev-vdW-DF2's lattice (a = 2.881 Å), and is 6.2 Å thick, with its lowest 50% of atoms held and Al and Ni outermost. In rev-vdW-DF2 it had the lowest surface energy of 8 endings of 5 low-index faces that aren't polar, each in its smallest cell, at chemical potentials midway between those of the film's equilibria with its two neighbouring solids.", "dft": "Plane-wave PAW DFT in our DFT code. Each adsorbed fragment and each step was calculated alone on a slab about 11 to 14 Å wide. Learned potentials proposed poses and paths, and rev-vdW-DF2 gave the structures and the adsorbates' harmonic vibrations. r²SCAN+rVV10, optB88-vdW and RPBE are single points on those. optB88-vdW is close kin to rev-vdW-DF2, so their agreement shows little. RPBE has no dispersion, and can leave a molecule unbound on those structures, which acts as a false barrier to its landing, so its kinetics means little for bulky precursors.", "network": "The steps were listed by rule: the loss of each ligand, the scissions of small fragments, chosen transfers of H and of ligands, and the ways to volatile products. A step outside that list may be faster. A metal complex or silane that any of our cycles doses is taken only in the pose in which it lands, even where a step makes it on the face. Some have a form that is lower by 0.2 to about 2 eV, so such a step can be far too slow. A larger ligand breaks down only by the one or two routes that a rough search with the learned potential PET-MAD found easiest, and takes H in one order. That choice matters: for one Ru precursor, adding other cycles' carbon fragments cut the growth 7 to 600 times, and the precursor's own deposition thousands of times. The co-reactant by itself runs on all this cycle's steps, which depend on the precursor's ligands, so its own deposit, and whether growth counts as self-limited, can differ greatly between cycles on one face.", "rates": "Harmonic transition-state theory, on the adsorbates' own modes less a saddle's lowest, with those under 50 cm⁻¹ raised to that, and ideal gases with their full entropy. There's no tunnelling, and equivalent paths count once. Diffusion and a molecule's landing in its adsorbed state are assumed to have no barrier. An atom joins or leaves a solid, with no barrier, as a bare adatom. On a flat face a lone one usually lies well above the solid, so the last ligand may leave more easily at a real step or island. A metal atom can also do so with one of the face's O, as at a kink, and in a further run with one halogen. Either can give etching, which may or may not be real. Where DFT's layers of a compound film's own elements, or of Al or Zn, gather into islands, atoms also pass straight between those and the solids, which can speed etching as well as growth, though a step's values are a lone adatom's. Other atoms first have to leave theirs.", "simulation": "Our own mean-field rate equations, with 15 sites a nm² and nothing fitted to measurements, ran from the clean face for up to 100 cycles. Residues can go on building up for thousands, so even a growth that isn't marked as still changing may later fall, or stop. By-products never return, one with a metal, Si or B but no C or H leaves no faster than its vapour pressure in that functional allows (where it isn't also a reactant, and the calculated solids and 100 Pa of O2 can make it up; RPBE's is often many powers of ten above the others', and can give false etching), and the face keeps its structure. In a cycle, residues stay on top and block the face, and a solid that their chemical potentials favour is only noted. The precursor was also run by itself, on the steps that all its cycles on this face share, and once more with its metal's carbides, nitrides, oxides and phosphides free to grow and one atomic layer of the film within reach. Any carbon of its own can also become graphite, with no barrier, in a third such run, and in no other. In those three its own O, and its N except on a nitride, are crowded as its other fragments are. No other solid has a surface of its own, so the model can miss the growth of an oxide that ends a real window. The cycles ended sooner only where they repeated exactly, or were very slow to integrate. Any others are marked as still changing if their deposit varied by over 5% plus 0.005 atoms a nm² in the last 30, unless they swing. A swing's mean can depend on the time steps. The metal and each calculated compound of the film's two elements can grow, with no barrier to nucleation or to mixing, though a bare metal atom reaches a compound only through its pure solid, and one atomic layer of the earlier film can react in each cycle, or in the whole of a reactant's run by itself. Many windows rest on that depth. Bare foreign adatoms that are under 1e-20 a site name no solid, unless the face also holds islands of them, or bare carbon chains.", "crowding": "A fragment's binding weakens as in DFT's layers of it, or of one with the same two or more atoms other than H, and steeply beyond the densest, which a small cell can make too sharp for a large ligand. Any other, and NH3, is raised by the layer's spreading pressure times its van der Waals footprint, and if it's volatile by at most its binding. Any attraction in DFT's layers is left out, unless single atoms gather into islands. A gas with a calculated vapour pressure counts as volatile above 1e-4 Pa, a sharp switch that can itself start or stop the growth. Only this cycle's own layers lend their curves, so another cycle on this face may crowd the same fragment differently. A molecule that may lie on top of the layer takes almost no room, so one that evaporates slowly can pile up past a layer. A metal complex's saddle is raised as its reactants are, and any other by the mean of its two sides. There are no hydrogen bonds between unlike species, so NH3 and H2O are hindered too much. In 5678 of our rev-vdW-DF2 calculations of a fragment or a saddle in a layer of another, made after this rule was chosen, the mean rise was 0.52 eV, and 0.80 eV by this rule, whose mean error was 0.50 eV (77% of the rises' mean size). 40% of those layers were of O, CO, Cl or F, and 75% on pure metals. A full layer can jam, since a step's products need their whole size in it, which can give a false lack of growth. Growth can be very sensitive to those sizes: making one residue 7% smaller cut one cycle's a hundredfold, and giving fragments that differ only in H their own sizes, in place of one, moved some onsets by over 200 K, in several functionals alike. The model also assumes that H crowds only H, that bare metal atoms crowd only each other, that a co-reactant's own O, N, halogen, Si, B, Al or Zn species crowd only each other (but for O beside a halide or oxide precursor), and that all the rest crowd each other. In DFT's layers those groups do crowd each other. The assumption stands in for a real layer's defects and for reactions on top of it, so the groups' amounts can add up to more than a real face holds. One further run has a single group. Where a layer was calculated in two cells, and its lone fragment binds more strongly in the wider one than in the narrower, that gain is left out, as is any smaller repulsion."}, "checks_against_measurements": ["This model missed our pass mark against published processes (70% of each outcome right, and temperatures within 50 K, better than guessing their median and 75% in order). So did an earlier version, whose cases guided its changes. It ran at its own doses, on flat faces, and is fitted to no case, but wasn't built blind to any. Growth counted, self-limited or not, at any temperature that the paper tried, unless one foreign solid stayed favoured. The figures are rev-vdW-DF2's. Its new cases are too few for a pass. Of 6 processes that grew the metal, it grew it in 3, but all of those are just old cases with one more dose. In 6 that grew an oxide or a nitride, it grew no metal, but nothing else either. For 7 precursors, its temperatures of decomposition were a mean 219 K from the published ones (42% of the absolute temperature; +162 K with its sign), or 120 K (23%; +40 K) if their carbon can become graphite, against 85 K for guessing their median. Many of the published ones are only upper bounds, and one is disputed. On the old cases, which are no test of the changes, it grew the metal in 19 of the 24 that did (RPBE in 4, and rev-vdW-DF2 in 2 if every adsorbate crowds every other), and wrongly in 3 of the 11 that didn't. It was off by 78 K (16%; +58 K) in 18 lowest reported temperatures of growth, against 47 K for guessing, and by 267 K (50%; +255 K) in 8 of decomposition, or 126 K (24%; +37 K) with graphite, against 86 K. Temperatures outside 50 to 650 °C count as those ends, and without graphite 9 of the 15 precursors didn't decompose below 650 °C. Most of the processes that grew the metal burn the ligands of Ru, Rh or Ir, and none confirms the model's growth from a chloride, or of a silicide or an aluminide.", "Against the tabulated enthalpies of 26 whole reactions of 12 precursors (halides, carbonyls and RuO₄), for each molecule of precursor, the mean absolute error was 1.57 eV (47% of the mean size) in rev-vdW-DF2, 1.59 (47%) in r²SCAN+rVV10, 1.94 (57%) in optB88-vdW and 1.76 (52%) in RPBE. Every one was too far uphill in every method, so the methods' spread doesn't show this error. VASP repeated three of them in all but RPBE, and was a further 0.05 to 0.36 eV uphill (2% to 13% of the error). In rev-vdW-DF2, 93 differences between them of over 0.3 eV (5.1 on average) were 15% off, and 95% had the right sign. So rev-vdW-DF2 missed our pass mark (0.5 eV and 15%). For 3 that burn two precursors' ligands, the mean absolute error was 5.53 eV (8.9% of the mean size) in rev-vdW-DF2, 4.46 (7.1%) in r²SCAN+rVV10, 5.67 (9.1%) in optB88-vdW and 4.88 (7.8%) in RPBE. So rev-vdW-DF2 missed our pass mark (the same).", "Against 15 barriers of small molecules on Ru, Rh, Ir and NiAl, derived from measurements (three are those of functionals that match molecular beams, one of them RPBE), the mean absolute error was 0.41 eV (46% of the mean size) in rev-vdW-DF2, 0.50 (55%) in r²SCAN+rVV10, 0.35 (39%) in optB88-vdW and 0.16 (18%) in RPBE. On average rev-vdW-DF2 put the 7 from the gas 0.56 eV (77%) too low, the 5 splittings on the surface 0.29 eV (31%) too low and the 3 recombinations 0.28 eV (22%) too high. In rev-vdW-DF2, 29 differences between them of over 0.2 eV (0.87 on average) were 58% off, and 86% had the right sign. So rev-vdW-DF2 missed our pass mark (0.2 eV and 25%, with differences under 50% off and 85% right in sign). RPBE met it. Trends between faces are barely tested. No measured case had a halogen, a precursor or a large ligand, or was on Mo or a silicide.", "Against 9 binding energies of H, O and small molecules on Ru, Rh and Ir, derived from measurements, the mean absolute error was 0.33 eV (29% of the mean size) in rev-vdW-DF2, 0.49 (43%) in r²SCAN+rVV10, 0.33 (29%) in optB88-vdW and 0.29 (25%) in RPBE. In rev-vdW-DF2, all of them were too strong. RPBE's error is mostly that of NH₃ and two alkanes, which it binds too weakly or not at all. In rev-vdW-DF2, 7 differences between them of over 0.2 eV (0.61 on average) were 25% off, and 100% had the right sign. So rev-vdW-DF2 missed our pass mark (0.2 eV and 25%, with differences under 50% off and 85% right in sign). Trends between faces are barely tested. No measured case had a halogen, a precursor or a large ligand, or was on Mo or a compound."], "this_network": {"fragments": 88, "steps": {"with a saddle": 128}, "layers": 15}, "how_steps_are_given": "Each functional's list is the reaction energy and the barrier (electronic, in eV), and log10 of the rate constant per second at 200, 300 and 400 °C. All are for the bare face, and count from reactants that lie apart, so crowding changes them. A rate is the constant times each reactant's coverage, and a landing's is for one site at its dose's pressure. The bonds and the prefactor are rev-vdW-DF2's, and the prefactor goes with the electronic barrier at 300 °C. The lists of fastest steps rank only scissions, chosen transfers and desorption, and not additions or most other reverse steps, which may be faster.", "cycle": {"simulation": "rev-vdW-DF2's at 400 °C", "outcome": "the cycles deposit an excess of the co-reactant's metal, with solid C favoured; the co-reactant by itself, from the clean face, goes on depositing its own metal", "route": "A closed route for one unit of film, which doesn't run at any useful rate. It's pieced together from the commonest steps in any of that simulation's cycles, with a preference for taking up a co-reactant and for ordinary by-products.", "net": {"reaction": "Ni(iPr-amd)2(g) + AlH(CH3)2(g) → NiAl(s) + HiPr-amd(g) + CH3CHCH2(g) + CH3CCH(g) + CH3CN(g) + HCN(g) + 5/2 H2(g) + CH4(g)", "electronic energy, and free energy at 200, 300 and 400 °C with each gas at 1 bar, in eV": {"rev-vdW-DF2": [2.88, -2.41, -3.36, -4.3], "r²SCAN+rVV10": [3.36, -1.92, -2.87, -3.82], "optB88-vdW": [3.0, -2.29, -3.24, -4.18], "RPBE": [1.32, -3.97, -4.91, -5.86]}, "agreement": "The functionals agree on the sign at 300 °C, where they differ by up to 2.04 eV, or 57% of its mean size.", "by_other_methods": {"about": "Enthalpy at 298 K, partly from measurement. The gases and the solid's free atoms are in each method, in Gaussians, with rev-vdW-DF2's vibrations. The atoms condense by their elements' measured enthalpies of sublimation (CRC Handbook, 2000), and a compound forms from its elements in rev-vdW-DF2. It has no spin–orbit coupling, whose lowering of a heavy atom would put deposition further downhill. No rate or simulation uses it. Against the tabulated enthalpies of 12 reductions of gaseous halides and oxides by H₂, the mean absolute error was 0.46 eV (20% of the mean size) in ωB97M-V, 0.55 (23%) in ωB97M(2) and 0.35 (15%) in CCSD(T). So ωB97M-V missed our pass mark (0.5 eV and 15%). On the 26 reactions by which the slabs' methods were checked, the mean absolute error was 0.72 eV (21% of the mean size) in ωB97M-V, 0.85 (25%) in ωB97M(2) and 0.32 (9.4%) in CCSD(T). On the 3 that burn ligands, the mean absolute error was 1.68 eV (2.7% of the mean size) in ωB97M-V, 1.68 (2.7%) in ωB97M(2) and 0.32 (2.1%) in CCSD(T) (on the 1 that gave a value). No scored case had Rh or Ir. The double hybrid ωB97M(2) can break down on Ni and Co complexes: it gives 4.0 eV for Ni(CO)4 → Ni + 4 CO, over twice CCSD(T)'s 1.9. No scored case had Co.", "enthalpy_at_25_°C_eV": {"ωB97M-V": 2.14, "ωB97M(2)": 2.28}}}, "doses": [{"dose": "Ni(iPr-amd)2", "sum": "Ni(iPr-amd)2(g) + Al* → NiAl(s) + HiPr-amd(g) + CH3CHCH2(g) + CH3CCH(g) + CH3CN(g) + 3/2 H2(g) + N*", "steps": [{"step": "Ni(iPr-amd)2(g) → Ni(iPr-amd)2*", "rev-vdW-DF2": [-2.07, 0.0, 3.6, 3.6, 3.6], "r²SCAN+rVV10": [-2.23, 0.0, 3.6, 3.6, 3.6], "optB88-vdW": [-2.36, 0.0, 3.6, 3.6, 3.6], "RPBE": [1.0, 1.0, -15.9, -13.9, -12.5]}, {"step": "Ni(iPr-amd)2* → Ni(iPr-amd)* + iPr-amd*", "rev-vdW-DF2": [-1.42, 0.21, 10.8, 11.2, 11.4], "r²SCAN+rVV10": [-1.31, 0.03, 12.6, 12.7, 12.7], "optB88-vdW": [-1.35, 0.19, 11.0, 11.3, 11.6], "RPBE": [-1.85, 0.27, 10.1, 10.6, 10.9], "bonds_at_the_saddle": "Ni–N 2.82 Å", "log10_prefactor": 13.0}, {"step": "Ni(iPr-amd)* → Ni(CH3CH(CH2)NC(CH3)NCH(CH3)CH3)* + H*", "rev-vdW-DF2": [0.47, 0.75, 6.1, 7.3, 8.1], "r²SCAN+rVV10": [0.25, 0.74, 6.3, 7.4, 8.2], "optB88-vdW": [0.59, 0.84, 5.1, 6.5, 7.4], "RPBE": [0.84, 0.85, 4.8, 6.1, 7.1], "bonds_at_the_saddle": "C–H 1.58 Å", "log10_prefactor": 13.9}, {"step": "Ni(CH3CH(CH2)NC(CH3)NCH(CH3)CH3)* → Ni* + CH3CH(CH2)NC(CH3)NCH(CH3)CH3*", "rev-vdW-DF2": [0.2, 0.42, 7.8, 8.6, 9.2], "r²SCAN+rVV10": [0.34, 0.56, 6.3, 7.4, 8.1], "optB88-vdW": [0.17, 0.42, 7.9, 8.7, 9.2], "RPBE": [0.34, 0.71, 4.8, 6.1, 7.1], "bonds_at_the_saddle": "Ni–N 3.12 Å", "log10_prefactor": 12.3}, {"step": "CH3CH(CH2)NC(CH3)NCH(CH3)CH3* → CH3CH(CH3)NC(CH3)N* + CH3CHCH2*", "rev-vdW-DF2": [-0.24, 0.75, 5.7, 7.1, 8.1], "r²SCAN+rVV10": [-0.3, 0.79, 5.4, 6.8, 7.8], "optB88-vdW": [-0.23, 0.71, 6.2, 7.5, 8.4], "RPBE": [-0.33, 0.94, 3.7, 5.4, 6.7], "bonds_at_the_saddle": "C–N 2.11 Å", "log10_prefactor": 13.7}, {"step": "CH3CH(CH3)NC(CH3)N* → CH3C(CH3)NC(CH3)N* + H*", "rev-vdW-DF2": [0.64, 1.01, 3.4, 5.0, 6.1], "r²SCAN+rVV10": [0.52, 0.98, 3.7, 5.2, 6.3], "optB88-vdW": [0.76, 1.11, 2.3, 4.1, 5.3], "RPBE": [0.81, 1.31, 0.2, 2.3, 3.8], "bonds_at_the_saddle": "C–H 1.79 Å", "log10_prefactor": 13.8}, {"step": "CH3C(CH3)NC(CH3)N* → CH3C(CH2)NC(CH3)N* + H*", "rev-vdW-DF2": [0.08, 0.69, 7.2, 8.2, 8.9], "r²SCAN+rVV10": [0.06, 0.74, 6.7, 7.8, 8.6], "optB88-vdW": [0.04, 0.7, 7.1, 8.1, 8.8], "RPBE": [0.03, 0.84, 5.6, 6.9, 7.8], "bonds_at_the_saddle": "C–H 1.69 Å", "log10_prefactor": 14.3}, {"step": "CH3C(CH2)NC(CH3)N* → CH3C(CH)NC(CH3)N* + H*", "rev-vdW-DF2": [-0.01, 0.68, 5.9, 6.9, 7.7], "r²SCAN+rVV10": [-0.24, 0.53, 7.5, 8.2, 8.8], "optB88-vdW": [0.13, 0.84, 4.2, 5.5, 6.4], "RPBE": [0.38, 1.07, 1.7, 3.5, 4.7], "bonds_at_the_saddle": "C–H 1.62 Å", "log10_prefactor": 12.9}, {"step": "CH3C(CH)NC(CH3)N* → CH3C(CH)N* + CH3CN*", "rev-vdW-DF2": [0.34, 1.36, -0.4, 2.0, 3.7], "r²SCAN+rVV10": [0.19, 1.37, -0.5, 2.0, 3.7], "optB88-vdW": [0.35, 1.34, -0.1, 2.2, 3.9], "RPBE": [0.39, 1.5, -1.8, 0.8, 2.7], "bonds_at_the_saddle": "N–C 2.05 Å", "log10_prefactor": 14.0}, {"step": "CH3C(CH)N* → CH3C(C)N* + H*", "rev-vdW-DF2": [0.48, 1.0, 3.7, 5.3, 6.5], "r²SCAN+rVV10": [0.42, 1.0, 3.6, 5.3, 6.5], "optB88-vdW": [0.52, 1.05, 3.2, 4.9, 6.1], "RPBE": [0.57, 1.1, 2.6, 4.4, 5.7], "bonds_at_the_saddle": "C–H 1.69 Å", "log10_prefactor": 14.1}, {"step": "iPr-amd* + H* → HiPr-amd*", "rev-vdW-DF2": [0.2, 0.8, 4.5, 6.0, 7.0], "r²SCAN+rVV10": [0.35, 0.91, 3.4, 5.1, 6.2], "optB88-vdW": [0.17, 0.84, 4.1, 5.7, 6.8], "RPBE": [-0.3, 0.78, 4.8, 6.2, 7.2], "bonds_at_the_saddle": "N–H 1.40 Å", "log10_prefactor": 13.1}, {"step": "HiPr-amd* → HiPr-amd(g)", "rev-vdW-DF2": [1.4, 1.4, 4.6, 7.1, 8.8], "r²SCAN+rVV10": [1.47, 1.47, 3.9, 6.4, 8.2], "optB88-vdW": [1.56, 1.56, 3.0, 5.7, 7.6], "RPBE": [0.05, 0.05, 13.0, 13.1, 13.1], "log10_prefactor": 19.4}, {"step": "CH3C(C)N* → CH3CC* + N*", "rev-vdW-DF2": [0.04, 1.23, 1.0, 3.3, 4.9], "r²SCAN+rVV10": [-0.06, 1.27, 0.6, 2.9, 4.6], "optB88-vdW": [0.0, 1.18, 1.7, 3.8, 5.3], "RPBE": [0.15, 1.2, 1.4, 3.6, 5.2], "bonds_at_the_saddle": "C–N 2.08 Å", "log10_prefactor": 14.1}, {"step": "CH3CHCH2* → CH3CHCH2(g)", "rev-vdW-DF2": [0.42, 0.42, 13.0, 13.1, 13.1], "r²SCAN+rVV10": [0.55, 0.55, 11.7, 12.5, 13.1], "optB88-vdW": [0.38, 0.38, 13.0, 13.1, 13.1], "RPBE": [-0.35, 0.0, 13.0, 13.1, 13.1], "log10_prefactor": 16.7}, {"step": "CH3CC* + H* → CH3CCH*", "rev-vdW-DF2": [-0.39, 0.94, 3.6, 5.4, 6.7], "r²SCAN+rVV10": [-0.33, 0.98, 3.2, 5.1, 6.4], "optB88-vdW": [-0.42, 1.0, 3.0, 4.9, 6.2], "RPBE": [-0.5, 0.85, 4.6, 6.2, 7.3], "bonds_at_the_saddle": "C–H 1.58 Å", "log10_prefactor": 13.7}, {"step": "CH3CCH* → CH3CCH(g)", "rev-vdW-DF2": [2.01, 2.01, -3.4, 0.2, 2.7], "r²SCAN+rVV10": [2.29, 2.29, -6.5, -2.4, 0.5], "optB88-vdW": [1.94, 1.94, -2.7, 0.8, 3.2], "RPBE": [1.13, 1.13, 5.8, 7.8, 9.2], "log10_prefactor": 17.8}, {"step": "CH3CN* → CH3CN(g)", "rev-vdW-DF2": [1.11, 1.11, 5.4, 7.4, 8.7], "r²SCAN+rVV10": [1.38, 1.38, 2.6, 5.0, 6.7], "optB88-vdW": [1.07, 1.07, 5.9, 7.8, 9.1], "RPBE": [0.13, 0.13, 13.0, 13.1, 13.1], "log10_prefactor": 17.2}, {"step": "2 H* → H2*", "times": "3/2", "note": "Its top is the highest of several saddles.", "rev-vdW-DF2": [0.57, 0.78, 5.4, 6.9, 7.9], "r²SCAN+rVV10": [0.86, 0.87, 4.4, 6.1, 7.3], "optB88-vdW": [0.44, 0.78, 5.5, 7.0, 8.0], "RPBE": [0.36, 0.74, 5.8, 7.3, 8.3], "bonds_at_the_saddle": "H–H 1.26 Å", "log10_prefactor": 13.8}, {"step": "H2* → H2(g)", "times": "3/2", "rev-vdW-DF2": [0.04, 0.04, 11.8, 11.7, 11.6], "r²SCAN+rVV10": [0.04, 0.04, 11.8, 11.7, 11.6], "optB88-vdW": [0.05, 0.05, 11.6, 11.6, 11.5], "RPBE": [-0.01, 0.0, 12.3, 12.1, 11.9], "log10_prefactor": 12.0}, {"step": "Ni* → Ni(s)", "reaction_energy_eV": {"rev-vdW-DF2": -0.96, "r²SCAN+rVV10": -1.2, "optB88-vdW": -0.92, "RPBE": -0.87}}, {"step": "Ni(s) + Al* → NiAl(s)", "reaction_energy_eV": {"rev-vdW-DF2": -1.5, "r²SCAN+rVV10": -1.62, "optB88-vdW": -1.43, "RPBE": -1.6}}]}, {"dose": "AlH(CH3)2", "sum": "AlH(CH3)2(g) + N* → Al* + HCN(g) + H2(g) + CH4(g)", "steps": [{"step": "AlH(CH3)2(g) → AlH(CH3)2*", "rev-vdW-DF2": [-1.78, 0.0, 3.7, 4.8, 4.9], "r²SCAN+rVV10": [-2.09, 0.0, 2.7, 4.1, 4.8], "optB88-vdW": [-1.72, 0.0, 3.6, 4.7, 4.9], "RPBE": [-1.06, 0.0, 4.6, 5.0, 4.9]}, {"step": "AlH(CH3)2* → Al(CH3)2* + H*", "rev-vdW-DF2": [-0.1, 0.06, 12.9, 13.0, 13.1], "r²SCAN+rVV10": [-0.14, 0.05, 13.0, 13.1, 13.1], "optB88-vdW": [-0.07, 0.08, 12.7, 12.8, 12.9], "RPBE": [-0.11, 0.06, 13.0, 13.1, 13.1], "bonds_at_the_saddle": "Al–H 2.54 Å", "log10_prefactor": 13.6}, {"step": "Al(CH3)2* → Al(CH3)* + CH3*", "rev-vdW-DF2": [0.25, 0.42, 7.2, 8.0, 8.5], "r²SCAN+rVV10": [0.08, 0.36, 7.8, 8.5, 8.9], "optB88-vdW": [0.37, 0.45, 6.8, 7.7, 8.2], "RPBE": [0.39, 0.56, 5.7, 6.7, 7.4], "bonds_at_the_saddle": "Al–C 3.01 Å", "log10_prefactor": 11.7}, {"step": "Al(CH3)* → Al* + CH3*", "rev-vdW-DF2": [1.26, 1.47, -3.4, -0.7, 1.2], "r²SCAN+rVV10": [1.33, 1.69, -5.6, -2.5, -0.4], "optB88-vdW": [1.33, 1.47, -3.3, -0.6, 1.3], "RPBE": [1.63, 1.81, -6.9, -3.6, -1.3], "bonds_at_the_saddle": "Al–C 3.02 Å", "log10_prefactor": 12.3}, {"step": "CH3* → CH2* + H*", "rev-vdW-DF2": [0.4, 0.87, 5.1, 6.5, 7.5], "r²SCAN+rVV10": [0.36, 0.89, 5.0, 6.4, 7.5], "optB88-vdW": [0.43, 0.92, 4.6, 6.1, 7.2], "RPBE": [0.53, 0.96, 4.2, 5.8, 6.9], "bonds_at_the_saddle": "C–H 1.88 Å", "log10_prefactor": 14.2}, {"step": "CH2* → CH* + H*", "rev-vdW-DF2": [-0.35, 0.29, 10.6, 11.1, 11.4], "r²SCAN+rVV10": [-0.42, 0.27, 10.8, 11.2, 11.5], "optB88-vdW": [-0.31, 0.34, 10.1, 10.6, 11.0], "RPBE": [-0.32, 0.3, 10.5, 11.0, 11.3], "bonds_at_the_saddle": "C–H 1.61 Å", "log10_prefactor": 13.6}, {"step": "CH3* + H* → CH4*", "rev-vdW-DF2": [-0.58, 0.78, 5.3, 6.8, 7.9], "r²SCAN+rVV10": [-0.33, 0.97, 3.2, 5.1, 6.5], "optB88-vdW": [-0.72, 0.74, 5.7, 7.1, 8.2], "RPBE": [-1.03, 0.64, 6.8, 8.1, 9.0], "bonds_at_the_saddle": "C–H 1.61 Å", "log10_prefactor": 13.7}, {"step": "CH4* → CH4(g)", "rev-vdW-DF2": [0.11, 0.11, 11.7, 11.7, 11.7], "r²SCAN+rVV10": [0.12, 0.12, 11.6, 11.6, 11.6], "optB88-vdW": [0.15, 0.15, 11.3, 11.4, 11.4], "RPBE": [-0.05, 0.0, 13.0, 13.1, 12.9], "log10_prefactor": 12.7}, {"step": "CH* + N* → HCN*", "rev-vdW-DF2": [0.12, 1.43, -2.3, 0.4, 2.3], "r²SCAN+rVV10": [0.14, 1.59, -4.0, -1.0, 1.0], "optB88-vdW": [0.18, 1.44, -2.4, 0.3, 2.2], "RPBE": [0.03, 1.35, -1.4, 1.1, 2.8], "bonds_at_the_saddle": "C–N 1.97 Å", "log10_prefactor": 12.9}, {"step": "HCN* → HCN(g)", "rev-vdW-DF2": [1.23, 1.23, 4.2, 6.4, 7.9], "r²SCAN+rVV10": [1.52, 1.52, 1.1, 3.8, 5.7], "optB88-vdW": [1.16, 1.16, 4.9, 7.0, 8.4], "RPBE": [0.42, 0.42, 12.9, 13.1, 13.1], "log10_prefactor": 17.2}, {"step": "2 H* → H2*", "values": "as above"}, {"step": "H2* → H2(g)", "values": "as above"}]}]}, "competing_reactions": {"fastest_steps_of_each_reactant_and_ligand": {"Ni(iPr-amd)2*": [{"step": "Ni(iPr-amd)2* → Ni(iPr-amd)* + iPr-amd*", "values": "as above"}, {"step": "Ni(iPr-amd)2* + H* → Ni(iPr-amd)* + HiPr-amd*", "note": "Its top is the highest of several saddles.", "rev-vdW-DF2": [-1.22, 0.49, 7.6, 8.6, 9.2], "r²SCAN+rVV10": [-0.97, 0.64, 6.1, 7.3, 8.1], "optB88-vdW": [-1.18, 0.55, 7.0, 8.1, 8.8], "RPBE": [-2.15, 0.6, 6.5, 7.6, 8.4], "bonds_at_the_saddle": "Ni–N 1.99 Å, N–H 1.46 Å", "log10_prefactor": 12.9}, {"step": "Ni(iPr-amd)2* → Ni(CH3CH(CH2)NC(CH3)NCH(CH3)CH3)(iPr-amd)* + H*", "rev-vdW-DF2": [-0.84, 0.97, 3.9, 5.5, 6.6], "r²SCAN+rVV10": [-0.94, 0.77, 6.1, 7.2, 8.1], "optB88-vdW": [-0.71, 1.09, 2.6, 4.4, 5.7], "RPBE": [-0.17, 1.24, 1.0, 3.1, 4.5], "bonds_at_the_saddle": "C–H 1.60 Å", "log10_prefactor": 14.0}, {"step": "Ni(iPr-amd)2* → Ni(iPr-amd)2(g)", "rev-vdW-DF2": [2.07, 2.07, -0.2, 3.6, 6.2], "r²SCAN+rVV10": [2.23, 2.23, -1.9, 2.2, 5.0], "optB88-vdW": [2.36, 2.36, -3.3, 1.0, 4.0], "RPBE": [-1.0, 0.0, 13.0, 13.1, 13.1], "log10_prefactor": 21.8}], "AlH(CH3)2*": [{"step": "AlH(CH3)2* → Al(CH3)2* + H*", "values": "as above"}, {"step": "AlH(CH3)2* → AlH(CH3)* + CH3*", "rev-vdW-DF2": [0.28, 0.39, 8.0, 8.7, 9.2], "r²SCAN+rVV10": [0.11, 0.31, 8.8, 9.3, 9.7], "optB88-vdW": [0.39, 0.43, 7.5, 8.3, 8.8], "RPBE": [0.39, 0.53, 6.5, 7.4, 8.1], "bonds_at_the_saddle": "Al–C 2.99 Å", "log10_prefactor": 12.1}, {"step": "AlH(CH3)2* → AlH(CH3)2(g)", "rev-vdW-DF2": [1.78, 1.78, -1.3, 1.8, 4.0], "r²SCAN+rVV10": [2.09, 2.09, -4.5, -0.8, 1.7], "optB88-vdW": [1.72, 1.72, -0.7, 2.3, 4.5], "RPBE": [1.06, 1.06, 6.4, 8.2, 9.4], "log10_prefactor": 17.5}], "iPr-amd*": [{"step": "iPr-amd* → CH3CH(CH2)NC(CH3)NCH(CH3)CH3* + H*", "rev-vdW-DF2": [0.41, 1.2, 1.0, 3.0, 4.4], "r²SCAN+rVV10": [0.22, 1.14, 1.6, 3.5, 4.8], "optB88-vdW": [0.5, 1.31, -0.2, 2.0, 3.6], "RPBE": [0.64, 1.38, -1.1, 1.3, 3.0], "bonds_at_the_saddle": "C–H 1.56 Å", "log10_prefactor": 13.5}, {"step": "iPr-amd* → CH3CH(CH3)NC(CH3)NC(CH3)CH3* + H*", "rev-vdW-DF2": [0.5, 1.2, 1.0, 2.9, 4.3], "r²SCAN+rVV10": [0.32, 1.16, 1.5, 3.3, 4.6], "optB88-vdW": [0.64, 1.33, -0.3, 1.9, 3.4], "RPBE": [0.83, 1.72, -4.5, -1.6, 0.4], "bonds_at_the_saddle": "C–H 1.65 Å", "log10_prefactor": 13.5}], "CH3*": [{"step": "CH3* → CH2* + H*", "values": "as above"}, {"step": "CH3* → CH3(g)", "rev-vdW-DF2": [1.69, 1.69, -0.5, 2.4, 4.4], "r²SCAN+rVV10": [1.69, 1.69, -0.6, 2.4, 4.4], "optB88-vdW": [1.59, 1.59, 0.5, 3.3, 5.2], "RPBE": [1.12, 1.12, 5.5, 7.4, 8.7], "log10_prefactor": 17.2}]}, "the_precursor_alone": {"about": "One dose and purge of the precursor on the clean face at 400 °C, in rev-vdW-DF2's simulation.", "gases_given_off_less_taken_up_per_nm2": {"H2(g)": 14, "CH3CN(g)": 4.7, "CH3CHCH2(g)": 4.7, "Ni(iPr-amd)2(g)": -3.7, "CH3CCH(g)": 2.0, "HCN(g)": 1.9, "HiPr-amd(g)": 1.8}, "left_on_each_nm2": {"C2*": 3.0, "N*": 2.9, "Al(iPr-amd)*": 0.051}, "one_of_its_routes": "3/2 NiAl(s) + Ni(iPr-amd)2(g) → 1/2 Ni5Al3(s) + HiPr-amd(g) + CH3CHCH2(g) + CH3CCH(g) + CH3CN(g) + 3/2 H2(g) + N*", "steps": [{"step": "Ni(iPr-amd)2(g) → Ni(iPr-amd)2*", "values": "as above"}, {"step": "Ni(iPr-amd)2* → Ni(iPr-amd)* + iPr-amd*", "values": "as above"}, {"step": "Ni(iPr-amd)* → Ni(CH3CH(CH2)NC(CH3)NCH(CH3)CH3)* + H*", "values": "as above"}, {"step": "Ni(CH3CH(CH2)NC(CH3)NCH(CH3)CH3)* → Ni* + CH3CH(CH2)NC(CH3)NCH(CH3)CH3*", "values": "as above"}, {"step": "CH3CH(CH2)NC(CH3)NCH(CH3)CH3* → CH3CH(CH3)NC(CH3)N* + CH3CHCH2*", "values": "as above"}, {"step": "CH3CH(CH3)NC(CH3)N* → CH3C(CH3)NC(CH3)N* + H*", "values": "as above"}, {"step": "CH3C(CH3)NC(CH3)N* → CH3C(CH2)NC(CH3)N* + H*", "values": "as above"}, {"step": "CH3C(CH2)NC(CH3)N* → CH3C(CH)NC(CH3)N* + H*", "values": "as above"}, {"step": "CH3C(CH)NC(CH3)N* → CH3C(CH)N* + CH3CN*", "values": "as above"}, {"step": "CH3C(CH)N* → CH3C(C)N* + H*", "values": "as above"}, {"step": "iPr-amd* + H* → HiPr-amd*", "values": "as above"}, {"step": "HiPr-amd* → HiPr-amd(g)", "values": "as above"}, {"step": "CH3C(C)N* → CH3CC* + N*", "values": "as above"}, {"step": "CH3CHCH2* → CH3CHCH2(g)", "values": "as above"}, {"step": "CH3CC* + H* → CH3CCH*", "values": "as above"}, {"step": "CH3CCH* → CH3CCH(g)", "values": "as above"}, {"step": "CH3CN* → CH3CN(g)", "values": "as above"}, {"step": "2 H* → H2*", "times": "3/2", "values": "as above"}, {"step": "H2* → H2(g)", "times": "3/2", "values": "as above"}, {"step": "Ni* → Ni(s)", "values": "as above"}, {"step": "5/2 NiAl(s) → 1/2 Ni5Al3(s) + Al*", "times": "3/5", "reaction_energy_eV": {"rev-vdW-DF2": 1.19, "r²SCAN+rVV10": 1.42, "optB88-vdW": 1.12, "RPBE": 1.33}}, {"step": "2/3 Ni(s) + Al* → 1/3 Ni2Al3(s)", "times": "3/2", "reaction_energy_eV": {"rev-vdW-DF2": -1.22, "r²SCAN+rVV10": -1.33, "optB88-vdW": -1.2, "RPBE": -1.33}}, {"step": "5/9 Ni2Al3(s) → 2/9 Ni5Al3(s) + Al*", "times": "9/10", "reaction_energy_eV": {"rev-vdW-DF2": 0.91, "r²SCAN+rVV10": 1.05, "optB88-vdW": 0.9, "RPBE": 1.02}}]}, "by_thermodynamics": {"about": "Each reactant's most favourable overall reaction by itself or with the film, whatever its rate, among the calculated solids and this network's gases, by rev-vdW-DF2's free energy at 300 °C.", "Ni(iPr-amd)2": {"reaction": "23/2 NiAl(s) + Ni(iPr-amd)2(g) → 5/2 Ni5Al3(s) + 4 AlN(s) + 15/2 C(s) + 17/2 CH4(g)", "electronic energy, and free energy at 200, 300 and 400 °C with each gas at 1 bar, in eV": {"rev-vdW-DF2": [-12.91, -17.78, -18.63, -19.46], "r²SCAN+rVV10": [-13.22, -18.09, -18.94, -19.77], "optB88-vdW": [-13.97, -18.84, -19.69, -20.52], "RPBE": [-11.65, -16.52, -17.37, -18.2]}, "agreement": "The functionals agree on the sign at 300 °C, where they differ by up to 2.32 eV, or 12% of its mean size."}, "AlH(CH3)2": {"reaction": "2 NiAl(s) + AlH(CH3)2(g) → Ni2Al3(s) + 1/4 C(s) + 7/4 CH4(g)", "electronic energy, and free energy at 200, 300 and 400 °C with each gas at 1 bar, in eV": {"rev-vdW-DF2": [-2.04, -1.97, -1.98, -1.99], "r²SCAN+rVV10": [-2.14, -2.07, -2.08, -2.09], "optB88-vdW": [-1.98, -1.91, -1.92, -1.93], "RPBE": [-1.93, -1.87, -1.88, -1.88]}, "agreement": "The functionals agree on the sign at 300 °C, where they differ by up to 0.20 eV, or 10% of its mean size."}}, "decomposition_in_the_gas": {"method": "Single points in Gaussian bases in our DFT code, on PBE0-D3(BJ) structures, for the single steps that a search with the learned potential OrbMol-v2 found likeliest. Saddles have transition-state theory's rates, and bonds that break without one a ceiling, from rejoining at every collision. The rates are for 10 Pa of the vapour in 100 Pa of N2, and are forward ones alone, so less is lost where the products rejoin. Surfaces, chains and routes of several steps aren't counted, and can be far faster. Against 5 measured rates of silanes' and aluminium alkyls' eliminations at high pressure, the rates were off by a mean factor of 18.1 in ωB97M-V, 19.8 in PBE0-D3(BJ) and 86.0 in r²SCAN-D4. As free-energy barriers, in ωB97M-V, 8 differences between them of over 0.2 eV (0.68 on average) were 29% off, and 100% had the right sign. So ωB97M-V missed our pass mark (tenfold, with differences under 50% off and 85% right in sign). No transition metal's rate was checked, nor the slowing at low pressure. These rates aren't in the simulation.", "Ni(iPr-amd)2": {"no_result": "It isn't given here."}, "AlH(CH3)2": {"fastest_at_400_°C": "AlH(CH3)2 → AlH(CH3) + CH3", "log10 of a ceiling on the calculated channels' forward rate per second at 200, 300 and 400 °C": {"ωB97M-V": [-20.9, -14.0, -9.5], "PBE0-D3(BJ)": [-19.9, -12.5, -7.8], "r²SCAN-D4": [-18.8, -11.5, -6.9], "ωB97M(2)": [-21.1, -13.9, -9.3], "CCSD(T)": [-20.2, -13.2, -8.7]}, "notes_on_the_results": {"doubts": ["The splitting of Al2H2(CH3)4 or Al3H3(CH3)6 isn't counted as decomposition. In ωB97M-V, under 0.1% of the formula units in 10 Pa are single AlH(CH3)2 at 100 °C, and 99.9% at 400 °C. The total lacks their reactions with each other, and the oligomers' own channels."]}}}}, "simulated_growth": {"about": "Simulated every 25 °C. Growth is the metal's atoms a nm² in the last cycle, and counts from 0.15. It's unlimited, as in chemical vapour deposition, if it's over 30 or if a dose of the precursor by itself still deposits over a quarter as much after 200 to 1,900 s of it, on the shared steps, which lack any traps or routes that this cycle's add. That deposit may then still be changing, by tenfold or more. What one reactant deposits otherwise is named at about that share, and etching is a net loss of the metal. Such rates assume an endless supply of gas. Self-limited growth needn't be saturated, since the cycle may clear the residues that stop a reactant by itself. A window is where growth is self-limited, the metal's share of the deposit is within 9 at.% of the film's, the precursor doesn't go on depositing with its residues, and no foreign solid is named. One is named only if it's favoured at the end of every dose (in unlimited growth, of the precursor's), among the elements and the incomplete set of compounds, nearly all binary, that were calculated. The face also has to hold over one atom a nm² of each of its foreign elements, even if only in whole ligands, so a solid may be favoured within a window too. Of several, the one that gains most for each of its atoms is named, though another may be more stable. All four functionals put every checked deposition from a halide, a carbonyl or RuO4 too far uphill, by about half of its enthalpy's mean size, so a lack of growth, or etching, may be false even where they agree.", "doubt": "As the precursor lands, a ligand already lets go of much of its hold on the metal, so its binding includes that, and its first barriers aren't those of the whole molecule. Whether a search finds such a form is partly chance, and can make similar precursors' binding differ by over 2 eV. The precursor's carbon has no sink in the model's main runs, so any that stays shuts the face, and limits the growth by assumption. A lack of deposition by the precursor alone, or a window's upper end, is therefore no sign that it's stable. In the other limit, if its carbon can also become graphite with no barrier, which may be too easy, the precursor alone first goes on depositing at 450 °C in rev-vdW-DF2. Only bare C atoms and chains become graphite, so any other fragments can jam the face, and delay that by over 100 K. Near or below the simulated amounts of Al(CH3)*, DFT's layers rebuild the face or react, so their saturation is unsure, and a real face may go on reacting.", "rev-vdW-DF2": {"outcomes": {"50 to 175 °C": "no growth of NiAl, with solid C favoured", "200 °C": "no growth of NiAl, with solid AlN favoured", "225 °C": "no growth of NiAl, with solid AlN favoured; the co-reactant by itself, from the clean face, goes on depositing its own metal", "250 °C": "the cycles deposit an excess of the co-reactant's metal, with solid AlN favoured; the co-reactant by itself, from the clean face, goes on depositing its own metal", "275 to 650 °C": "the cycles deposit an excess of the co-reactant's metal, with solid C favoured; the co-reactant by itself, from the clean face, goes on depositing its own metal"}, "°C": [100, 150, 200, 250, 300, 350, 400], "Ni in a cycle": [0, 0, 0.0085, 0.06, 0.016, 0, 0], "Al in a cycle": [0, 0, 0.045, 1.6, 19, 190, 1400], "Ni from the precursor alone, with no sink for its carbon": [0, 0.014, 0, 0, 0, 0, 0], "Ni from the precursor alone, if its residues can form solids, and its carbon graphite, with no barrier": [0, 0.014, 0.0052, 0.025, 0.015, 0, 0.019], "atoms from AlH(CH3)2 alone, in one dose after a long exposure of the clean face": [0, 0, 0, 1.4, 19, 190, 1400], "still_changing_in_the_last_cycle": "200 °C", "C left in broken ligands by its first dose": [16, 15, 11, 11, 7.4, 6.0, 6.1], "at_225_°C_where_the_cycles_give_no_growth": {"left_on_each_nm2": {"Al*": 13, "Al(CH3)*": 8.4, "CH3C(C)N*": 1.6, "C2*": 1.2}}}, "r²SCAN+rVV10": {"outcomes": {"50 to 175 °C": "no growth of NiAl, with solid C favoured", "200 to 225 °C": "no growth of NiAl, with solid AlN favoured", "250 °C": "no growth of NiAl, with solid C favoured", "275 °C": "no growth of NiAl, with solid AlN favoured", "300 °C": "no growth of NiAl, with solid C favoured; the co-reactant by itself, from the clean face, goes on depositing its own metal", "325 to 650 °C": "the cycles deposit an excess of the co-reactant's metal, with solid C favoured; the co-reactant by itself, from the clean face, goes on depositing its own metal"}, "°C": [100, 150, 200, 250, 300, 350, 400], "Ni in a cycle": [0, 0, 0, 0, 0, 0, 0], "Al in a cycle": [0, 0, 0, 0.022, 0.35, 4.2, 36], "Ni from the precursor alone, with no sink for its carbon": [0, 0, 0, 0, 0, 0, 0], "Ni from the precursor alone, if its residues can form solids, and its carbon graphite, with no barrier": [0, 0, 0, 0, 0.0092, 0, 0], "atoms from AlH(CH3)2 alone, in one dose after a long exposure of the clean face": [0, 0, 0, 0, 0.3, 4.0, 36], "still_changing_in_the_last_cycle": "275 °C", "C left in broken ligands by its first dose": [16, 16, 12, 11, 10, 10, 9.9], "at_300_°C_where_the_cycles_give_no_growth": {"left_on_each_nm2": {"Al*": 13, "Al(CH3)*": 8.5, "CHCC*": 5.2}}}, "optB88-vdW": {"outcomes": {"50 to 175 °C": "no growth of NiAl, with solid C favoured", "200 °C": "no growth of NiAl, with solid AlN favoured", "225 °C": "no growth of NiAl, with solid AlN favoured; the co-reactant by itself, from the clean face, goes on depositing its own metal", "250 °C": "the cycles deposit an excess of the co-reactant's metal, with solid AlN favoured; the co-reactant by itself, from the clean face, goes on depositing its own metal", "275 to 650 °C": "the cycles deposit an excess of the co-reactant's metal, with solid C favoured; the co-reactant by itself, from the clean face, goes on depositing its own metal"}, "°C": [100, 150, 200, 250, 300, 350, 400], "Ni in a cycle": [0, 0, 0.016, 0.025, 0.017, 0, 0], "Al in a cycle": [0, 0, 0.04, 1.4, 21, 200, 1200], "Ni from the precursor alone, with no sink for its carbon": [0, 0.026, 0.023, 0, 0, 0, 0], "Ni from the precursor alone, if its residues can form solids, and its carbon graphite, with no barrier": [0, 0.026, 0.023, 0.015, 0.02, 0, 0.012], "atoms from AlH(CH3)2 alone, in one dose after a long exposure of the clean face": [0, 0, 0, 1.4, 21, 200, 1200], "still_changing_in_the_last_cycle": "200 °C", "C left in broken ligands by its first dose": [13, 15, 10, 7.7, 2.6, 2.0, 2.3], "at_225_°C_where_the_cycles_give_no_growth": {"left_on_each_nm2": {"Al*": 13, "Al(CH3)*": 8.5, "N*": 4.1, "C2*": 1.6}, "most_limiting_step": "None was found within a few cycles, but making Al(CH3)* → Al* + CH3* ten times faster both ways helps later. Over the last 20 of 200 more cycles the mean growth is 0.032 with that haste, and 0.02 without. No other step was followed so long."}}, "RPBE": {"outcomes": {"50 to 325 °C": "no growth of NiAl, with solid C favoured", "350 °C": "no growth of NiAl, with solid C favoured; the co-reactant by itself, from the clean face, goes on depositing its own metal", "375 to 650 °C": "the cycles deposit an excess of the co-reactant's metal, with solid C favoured; the co-reactant by itself, from the clean face, goes on depositing its own metal"}, "°C": [100, 150, 200, 250, 300, 350, 400], "Ni in a cycle": [0, 0, 0, 0, 0, 0, 0], "Al in a cycle": [0, 0, 0, 0, 0.022, 0.57, 5.1], "Ni from the precursor alone, with no sink for its carbon": [0, 0, 0, 0, 0, 0, 0], "Ni from the precursor alone, if its residues can form solids, and its carbon graphite, with no barrier": [0, 0, 0, 0, 0, 0, 0], "atoms from AlH(CH3)2 alone, in one dose after a long exposure of the clean face": [0, 0, 0, 0, 0.015, 0.4, 4.4], "C left in broken ligands by its first dose": [0, 0, 0, 0, 0, 0, 0], "at_350_°C_where_the_cycles_give_no_growth": {"left_on_each_nm2": {"Al*": 13, "Al(CH3)*": 6.3, "C2*": 1.0, "C*": 0.1}}}, "rev-vdW-DF2, if every adsorbate crowds every other": {"50 to 75 °C": "no growth of NiAl, with solid AlN favoured", "100 °C": "no growth of NiAl, with solid C favoured", "125 °C": "no growth of NiAl, with solid AlN favoured", "150 °C": "no growth of NiAl, with solid C favoured", "175 to 275 °C": "no growth of NiAl, with solid AlN favoured", "300 °C": "no growth of NiAl, with solid AlN favoured; the co-reactant by itself, from the clean face, goes on depositing its own metal", "325 °C": "growth, with solid AlN favoured; the co-reactant by itself, from the clean face, goes on depositing its own metal", "350 to 375 °C": "the cycles deposit an excess of the co-reactant's metal, with solid C favoured; the co-reactant by itself, from the clean face, goes on depositing its own metal", "400 to 500 °C": "the cycles deposit an excess of the co-reactant's metal; the co-reactant by itself, from the clean face, goes on depositing its own metal", "525 to 600 °C": "the cycles deposit an excess of the co-reactant's metal; the co-reactant by itself, from the clean face, goes on depositing its own metal; the precursor by itself deposits more if its residues can form Ni3C (which is unstable to its elements at 300 °C, and so stands for an impure film)", "625 to 650 °C": "the cycles deposit an excess of the co-reactant's metal; the co-reactant by itself, from the clean face, goes on depositing its own metal"}}, "one_simulated_cycle": {"about": "Cycle 5 of rev-vdW-DF2's simulation at 400 °C, on each nm². Only the largest amounts are given.", "doses": [{"dose": "Ni(iPr-amd)2", "gases_given_off_less_taken_up": {}, "left_after_its_purge": {"Al*": 13, "Al(CH3)*": 6.4, "C2*": 3.5, "CHCC*": 1.1}, "change_in_solids": {}}, {"dose": "AlH(CH3)2", "gases_given_off_less_taken_up": {"H2(g)": 3000, "AlH(CH3)2(g)": -1400, "CH3CCH(g)": 690, "C2H2(g)": 290, "Al(CH3)3(g)": 35, "CH3(g)": 33, "CH4(g)": 4.8}, "left_after_its_purge": {"Al*": 13, "Al(CH3)*": 6.4, "C2*": 3.4, "CHCC*": 1.1}, "change_in_solids": {"Al(s)": 1400}}]}, "simulated_window_up_to_400_°C": {"rev-vdW-DF2": "none", "r²SCAN+rVV10": "none", "optB88-vdW": "none", "RPBE": "none", "agreement": "No functional has one.", "rev-vdW-DF2, if every adsorbate crowds every other": "none"}}